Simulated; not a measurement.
{"formula": "Eu3TcO6", "space_group": "R-3", "property": "band gap", "method": {"name": "HSE06, without phonons or spin–orbit coupling", "program": "dft", "known_error": "In our tests HSE06 and r²SCAN disagreed on which magnets are half-metals, as on Co₂MnSi and Co₂FeSi, and we have no test of one spin's gap against measurement."}, "notes": ["HSE06 exaggerates a metal's splitting of the spins, and can make a half-metal of one that really has no such gap, or no moments.", "The calculation keeps the crystal's symmetry, so it could miss a gap that needs orbitals or charges to order, or atoms to pair.", "Spin–orbit coupling, which is left out, can open a gap in a partly filled 4d or 5d shell.", "The remaining notes are on the crystal's structure and ground state.", "r²SCAN can make the volume of a compound of divalent Eu 5% too small. It also binds trivalent Eu too weakly, by about 0.6 eV for each Eu atom beyond its usual error, in our test against measurement.", "r²SCAN can give a metal moments that are too large, or that the real one lacks, and can choose the wrong order."], "caution": "The crystal's structure or ground state is in some doubt; see the notes after the results.", "values": {"band_gap_eV": 0.0, "gap_of_one_spin_eV": 4.81}, "structure": {"cell": {"a": 9.671, "c": 11.073}, "sites": [["Eu", "18f", 0.0421, 0.2678, 0.2026], ["Tc", "3a", 0, 0, 0], ["Tc", "3b", 0, 0, 0.5], ["O", "18f", 0.0276, 0.1804, 0.8921], ["O", "18f", 0.0301, 0.1952, 0.4049]], "relaxed_in": "r²SCAN", "starting_structure": "a guess, made by putting other elements into another crystal's structure, and relaxing or resizing it with learned potentials"}, "ground_state": {"method": "r²SCAN", "program": "dft", "energy_above_hull_meV_per_atom": 0, "band_gap_eV": 0.0, "magnetic_order": "ferromagnetic", "kind_of_order_is_decided_in_this_method": false}, "notes_on_the_results": {"notes": ["It is a half-metal in HSE06: the minority spin has a gap of 4.81 eV, with the Fermi level about 3.6 eV above the gap's lower edge.", "In r²SCAN it is a half-metal too.", "The remaining notes are on the crystal's structure and ground state.", "Its Eu has a moment of about 6 μB, which marks it as trivalent, or nearly so. The real trivalent ion has no moment in its ground state, since its orbital moment, which is left out here, cancels its spin. r²SCAN also puts its one empty majority-spin 4f level at or just above the Fermi level, which closes any real gap or makes it far too narrow.", "The magnetic order is undecided, since the lowest states are too close to rank with confidence.", "r²SCAN puts europium's filled 4f states too high, which often closes a gap, and then makes its magnetic order unreliable. In that functional the crystal's electrons nearly fill whole bands, so the real one may well be a semiconductor."]}, "run_times": {"this_property": ["HSE06 single point with band energies (20 atoms, 54 k-points, bands at 6 k-points, spin-polarised): 2.8 min on 16 vCPUs (Intel Xeon).", "HSE06 single point with band energies (20 atoms, 54 k-points, bands at 6 k-points, spin-polarised): 3.5 min on 32 vCPUs (Intel Xeon).", "PBEsol+U single point, 6 runs (20 atoms, 3×3×3 k-mesh, spin-polarised): 24 to 64 s each on 4 vCPUs (Intel Xeon), summing to 3.7 min.", "PBEsol+U search for the lowest filling of the orbitals (20 atoms, 3×3×3 k-mesh, spin-polarised, light settings): 13 min on 4 vCPUs (Intel Xeon).", "Together these used 3.8 vCPU-hours."]}}